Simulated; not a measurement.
{"formula": "Sr4Ta2O9", "space_group": "P-3c1", "property": "electric field gradients and quadrupole couplings", "method": {"name": "r²SCAN", "program": "dft", "known_error": "In our tests on 74 crystals, 83 quadrupole couplings of various elements lay typically 10% from the measured ones, and within 25% four times in five, though small ones can be far off."}, "notes": ["The gradients are for atoms at rest. Vzz is the tensor's principal value of largest size. A coupling is the size of eQVzz/h, for the isotope's tabulated quadrupole moment Q (Stone, IAEA, INDC(NDS)-0833, 2021). A site's number counts its element's sites in the structure's order.", "Spin–orbit coupling is left out, which can move the gradients at and beside Ta. In our tests it moved some heavy elements' by next to nothing, and Bi's in Bi₂Se₃ by over half.", "The remaining notes are on the crystal's structure and ground state.", "In a wide-gap oxide of Ti, V, Nb, Ta, Mo or W, the gap in r²SCAN is typically 0 to 15% below the measured edge of absorption, by our tests."], "structure": {"cell": {"a": 5.905, "c": 15.168}, "sites": [["Sr", "4d", "1/3", "2/3", 0.0286], ["Sr", "4d", "1/3", "2/3", 0.3008], ["Ta", "4c", 0, 0, 0.1487], ["O", "6f", 0.2478, 0, 0.25], ["O", "12g", 0.0437, 0.3103, 0.9079]], "relaxed_in": "r²SCAN", "starting_structure": "a calculated one from the Materials Project"}, "values": {"sites": {"Sr1": {"Vzz_1e21_V_per_m2": 3.98, "asymmetry": 0.0, "isotope": "87Sr", "quadrupole_coupling_size_MHz": 29.4, "highest_NQR_line_MHz": 4.89}, "Sr2": {"Vzz_1e21_V_per_m2": 8.68, "asymmetry": 0.0, "isotope": "87Sr", "quadrupole_coupling_size_MHz": 64.0, "highest_NQR_line_MHz": 10.7}, "Ta": {"Vzz_1e21_V_per_m2": 8.89, "asymmetry": 0.0, "isotope": "181Ta", "quadrupole_coupling_size_MHz": 681, "highest_NQR_line_MHz": 146}, "O1": {"Vzz_1e21_V_per_m2": -3.82, "asymmetry": 0.39, "Vzz_axis": "at 84° to its shortest bond (to Ta)", "isotope": "17O", "quadrupole_coupling_size_MHz": 2.36, "highest_NQR_line_MHz": 0.689}, "O2": {"Vzz_1e21_V_per_m2": -1.72, "asymmetry": 0.38, "Vzz_axis": "at 69° to its shortest bond (to Ta)", "isotope": "17O", "quadrupole_coupling_size_MHz": 1.06, "highest_NQR_line_MHz": 0.31}}}, "ground_state": {"method": "r²SCAN", "program": "dft", "energy_above_hull_meV_per_atom": 42, "magnetic_order": "none"}, "notes_on_the_results": {"notes": ["By Löwdin's projections, O1's p orbital along the axis of Vzz holds 1.73 electrons, and the two across it 1.65 each on average; O2's p orbital along the axis of Vzz holds 1.68 electrons, and the two across it 1.64 each on average. These counts move charge from anions to cations, so they compare only between sites with like neighbours, and to about 0.03 electron. In our tests an imbalance of under 0.2 electron followed the gradient poorly.", "The remaining notes are on the crystal's structure and ground state.", "The crystal lies 42 meV per atom above another structure of this formula, one from Alexandria in space group P2_1/c."]}, "run_times": {"this_property": ["r²SCAN single point with electric field gradients (30 atoms, 144 k-points): 11 s on 16 vCPUs (AMD EPYC).", "r²SCAN single point (30 atoms, 144 k-points): 14 s on 16 vCPUs (AMD EPYC).", "Together these used 6.7 vCPU-minutes."]}}